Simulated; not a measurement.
{"formula": "Sr5In2Sn", "space_group": "I4/mcm", "property": "Mössbauer parameters", "of": {"nucleus": "119Sn"}, "method": {"name": "r²SCAN", "program": "dft", "known_error": "In our tests its isomer shifts missed 27 measured ones by 0.12 mm/s on average, and its splittings were typically a quarter off, and too large for tin(II)."}, "notes": ["The parameters are for atoms at rest. Velocities are for the γ ray of 23.87 keV. The splitting has the sign of eQVzz, for the excited level's tabulated quadrupole moment Q of −132 mb (Stone, IAEA, INDC(NDS)-0833, 2021).", "The hyperfine field rests on the calculated magnetic order, leaves out its orbital and dipolar parts, and isn't given as a value. At Sb in Pd₂MnSb it was 15% too large (Phys. Rev. C 13, OSTI 7362589).", "The isomer shift is against CaSnO₃ or SnO₂, from the density at the nucleus by a straight line that is fitted to the measured shifts of 27 sites. How well it ranks similar crystals hasn't been tested.", "Spin–orbit coupling is left out, which can move the gradients at and beside In and Sn. In our tests it moved some heavy elements' by next to nothing, and Bi's in Bi₂Se₃ by over half.", "The gradients are those of the magnetic state, whose order, uneven filling of the orbitals or slight distortion can give a site a gradient or an asymmetry that the structure's symmetry forbids."], "caution": "The crystal's structure or ground state is in some doubt; see the notes after the results.", "structure": {"cell": {"a": 8.726, "c": 16.307}, "sites": [["Sr", "4c", 0, 0, 0], ["Sr", "16l", 0.1785, 0.6785, 0.1442], ["In", "8h", 0.386, 0.886, 0], ["Sn", "4a", 0, 0, 0.25]], "relaxed_in": "r²SCAN", "starting_structure": "a calculated one from the Alexandria database"}, "values": {"sites": {"Sn": {"isomer_shift_mm_per_s": 1.91, "quadrupole_splitting_mm_per_s": 0.05, "Vzz_1e21_V_per_m2": -0.63, "asymmetry": 0, "Vzz_axis": "along c", "contact_hyperfine_field_T": null}}}, "ground_state": {"method": "r²SCAN", "program": "dft", "energy_above_hull_meV_per_atom": 37, "magnetic_order": "ferromagnetic", "kind_of_order_is_decided_in_this_method": false}, "notes_on_the_results": {"notes": ["At Sn, a coarser mesh of k-points changes the quadrupole splitting by 0.01 mm/s.", "At Sn the calculation gives a contact hyperfine field of +7.1 T, counted as positive along the crystal's net spin moment.", "By Löwdin's projections, Sn's valence shell holds 1.39 s and 3.36 p electrons, of which the p orbital along the axis of Vzz holds 1.12 electrons, and the two across it 1.12 each on average. These counts move charge from anions to cations, so they compare only between sites with like neighbours, and to about 0.03 electron. In our tests an imbalance of under 0.2 electron followed the gradient poorly. In a few test crystals an s electron was worth about +3.6 mm/s of shift, and a p electron −0.4.", "The remaining notes are on the crystal's structure and ground state.", "The magnetic order is undecided, since a rougher run with opposed spins, which are slight within the atomic spheres, ended near or below parallel spins and wasn't followed up. DFT often gives a metal weak moments that the real one lacks, so this one's may not be real."]}, "run_times": {"this_property": ["r²SCAN single point with electric field gradients, 2 runs (16 atoms, spin-polarised): 56 s (147 k-points) and 1.9 min (392 k-points) on 16 vCPUs (AMD EPYC).", "r²SCAN single point (16 atoms, 147 k-points, spin-polarised): 69 s on 16 vCPUs (AMD EPYC).", "Together these used 64 vCPU-minutes."]}}